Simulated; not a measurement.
{"series": "Impurities in place of O in the middle of the oxide, in a stack of amorphous HfO₂ between TiN(001) electrodes, by the element", "what_changes": "the element", "about": "These values are gathered from the members' own records, and the series may have further members that aren't given here. A pair of members is compared in the methods that have both. The methods disagree on it if two put it in opposite orders, each by more than any stated margin, and it's otherwise too close to tell if one is within that margin. Signs are counted likewise. A percentage is null where the mean size is within the margin. Agreement between methods doesn't show that they're right.", "quantities": [{"quantity": "the formation energy at the electrode's Fermi level, with atoms from their elements, in eV", "methods_and_checks": ["Plane-wave PAW DFT, with waves that fade out about a cutoff of 510 eV and end at 561, a shifted 2×2×1 k-mesh and 0.2 eV of Gaussian smearing, extrapolated to none. The meta-GGA r²SCAN relaxed all the atoms, and so did the screened hybrid HSE06 for a defect that was put over 3.5 Å into the oxide. The other values, with the meta-GGA LAK's and the GGA PBEsol's, are single points on r²SCAN's structures. Each functional's last run had a search for lower electronic states, and a free spin unless a note says otherwise. A hybrid gives the oxide the widest gap of these, and is the least suited to the metal. Against 10 measured barriers for electrons, in stacks with stoichiometric interfaces, HSE06 was 1.34 eV off on average (42% of their size), mostly too low. That failed our check, as it did no better between like cases than predicting no change. Against 8 measured barriers for electrons, in stacks with oxidised interfaces, HSE06 was 0.80 eV off on average (25% of their size), mostly too low. That failed our check, as it did no better between like cases than predicting no change. A defect's shift of the barrier had the measured sign in 9 of 9 cases in HSE06, as a median over sites, though 7 of those medians were under 0.1 eV. No formation energy or size of a shift was checked. The cell is neutral, so any charge on the defect comes from the electrodes, whose Fermi level sets it. Every value is for this cell's 8.6 × 10¹³ defects per cm², with no correction to a lone defect. Inside the oxide that density favours smaller charges, lowers a positive defect's levels and raises a negative one's. No value has vibrations or temperature. The site lies 8.6 Å from the electrode's outer plane at interface 1, in the amorphous HfO₂, where O250 had three Hf."], "members": [{"member": "C", "note": "Its charge state is −2 in HSE06, LAK and r²SCAN. In HSE06 and r²SCAN the bonding also changed over 5 Å from the defect (Ti119–O246), which is particular to this model, and the bands' shifts include that dipole. By a continuum model that is good to about a factor of two, with a charge of −2 its periodic copies raise the formation energy by roughly 0.2 eV, against a lone defect's between the same electrodes.", "HSE06": 6.05, "LAK": 6.12, "r²SCAN": 6.06}, {"member": "Cl", "note": "Its charge state is +1 in HSE06, LAK and r²SCAN. In r²SCAN the bonding also changed over 5 Å from the defect (Hf213–O267 and Ti125–O144), which is particular to this model, and the bands' shifts include that dipole.", "HSE06": 4.82, "LAK": 5.25, "r²SCAN": 4.77}, {"member": "F", "note": "Its charge state is +1 in HSE06, LAK and r²SCAN.", "HSE06": 0.64, "LAK": 0.6, "r²SCAN": 0.6}, {"member": "H", "note": "Its charge state is +1 in HSE06, LAK and r²SCAN. In HSE06 and r²SCAN the bonding also changed over 5 Å from the defect (O145–Hf190 and Hf156–O179), which is particular to this model, and the bands' shifts include that dipole.", "HSE06": 5.24, "LAK": 5.45, "r²SCAN": 5.4}, {"member": "N", "note": "Its charge state is −1 in HSE06, LAK and r²SCAN.", "HSE06": 3.1, "LAK": 3.09, "r²SCAN": 3.1}], "agreement": {"margin": 0.05, "all methods": {"on_each_member's_sign": {"agree": 5, "disagree": 0}, "on_each_pair's_order": {"agree": 10, "disagree": 0}}, "LAK against HSE06": {"on_each_member's_sign": {"agree": 5, "disagree": 0}, "on_each_pair's_order": {"agree": 10, "disagree": 0}, "mean_difference": 0.132, "mean_absolute_difference_as_percent_of_the_mean_size": 3.8, "mean_absolute_difference_in_changes_between_members_as_percent_of_their_mean_size": 9.0}, "r²SCAN against HSE06": {"on_each_member's_sign": {"agree": 5, "disagree": 0}, "on_each_pair's_order": {"agree": 10, "disagree": 0}, "mean_difference": 0.016, "mean_absolute_difference_as_percent_of_the_mean_size": 1.3, "mean_absolute_difference_in_changes_between_members_as_percent_of_their_mean_size": 3.6}}}]}